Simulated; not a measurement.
{"formula": "HfTi3C2Sb2", "space_group": "P3m1", "property": "Mössbauer parameters", "of": {"nucleus": "121Sb"}, "method": {"name": "r²SCAN", "program": "dft", "known_error": "In our tests its isomer shifts missed 16 measured ones by 0.5 mm/s on average, and its quadrupole couplings missed 83 measured ones of various elements, three of them Sb's, by 10% in the median."}, "notes": ["The parameters are for atoms at rest. Velocities are for the γ ray of 37.13 keV. The coupling is eQVzz, for the ground level's tabulated quadrupole moment Q of −543 mb (Stone, IAEA, INDC(NDS)-0833, 2021). A site's number counts its element's sites in the structure's order.", "The isomer shift is against InSb, from the density at the nucleus by a straight line that is fitted to the measured shifts of 16 sites. In our tests that line put InSb itself at +0.47 mm/s, and not at zero. How well it ranks similar crystals hasn't been tested.", "Spin–orbit coupling is left out, which can move the gradients at and beside Hf and Sb. In our tests it moved some heavy elements' by next to nothing, and Bi's in Bi₂Se₃ by over half."], "structure": {"cell": {"a": 3.289, "c": 13.263}, "sites": [["Hf", "1a", 0, 0, 0], ["Ti", "1a", 0, 0, 0.3378], ["Ti", "1b", "1/3", "2/3", 0.4994], ["Ti", "1b", "1/3", "2/3", 0.8263], ["C", "1c", "2/3", "1/3", 0.4186], ["C", "1c", "2/3", "1/3", 0.9076], ["Sb", "1a", 0, 0, 0.6631], ["Sb", "1b", "1/3", "2/3", 0.1751]], "relaxed_in": "r²SCAN", "starting_structure": "a calculated one from the Open Quantum Materials Database"}, "values": {"sites": {"Sb1": {"isomer_shift_mm_per_s": 0.03, "quadrupole_coupling_mm_per_s": 10.96, "Vzz_1e21_V_per_m2": -25.0, "asymmetry": 0, "Vzz_axis": "along c"}, "Sb2": {"isomer_shift_mm_per_s": 0.09, "quadrupole_coupling_mm_per_s": 9.7, "Vzz_1e21_V_per_m2": -22.1, "asymmetry": 0, "Vzz_axis": "along c"}}, "mean_isomer_shift_mm_per_s": 0.06}, "ground_state": {"method": "r²SCAN", "program": "dft", "energy_above_hull_meV_per_atom": 29, "magnetic_order": "none"}, "notes_on_the_results": {"notes": ["By Löwdin's projections, Sb1's valence shell holds 1.64 s and 3.63 p electrons, of which the p orbital along the axis of Vzz holds 1.39 electrons, and the two across it 1.12 each on average; Sb2's valence shell holds 1.60 s and 3.57 p electrons, of which the p orbital along the axis of Vzz holds 1.35 electrons, and the two across it 1.11 each on average. These counts move charge from anions to cations, so they compare only between sites with like neighbours, and to about 0.03 electron. In our tests such counts followed large changes of a gradient, but not always those of about 10%. In a few test crystals an s electron was worth about −19 mm/s of shift, and a p electron +1."]}, "run_times": {"this_property": ["r²SCAN single point with electric field gradients, 2 runs (8 atoms): 20 s (1,805 k-points) and 42 s (4,375 k-points) on 16 vCPUs (AMD EPYC).", "r²SCAN single point (8 atoms, 900 k-points): 32 s on 4 vCPUs (AMD EPYC).", "Together these used 19 vCPU-minutes."]}}